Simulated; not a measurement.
{"formula": "Y5Fe2Ag", "space_group": "I4/mcm", "property": "orbital make-up of the electronic states", "method": {"name": "r²SCAN, with Löwdin's projections of the states", "program": "our DFT code", "known_error": "In our tests on 61 crystals, our DFT code and VASP agreed within 0.05 eV on a centre and 1 point on a share nine times in ten, but another choice of orbitals often changes a share by 10 to 60% of itself, and typically moves a centre by 0.1 eV, or by 0.3 for an early metal's d and 0.7 for a metal's p."}, "notes": ["Our DFT code projects the states on free atoms' orbitals, made orthogonal by Löwdin's method, and our own script averages over energy, so counts and shares are approximate.", "A shell's centre is the mean energy of the middle 80% of its filled states, over all its element's atoms, and its marks are the means around their 10% and 90% points. Its count includes its share of the bonds, so a formally empty shell has one too.", "Energies are from the Fermi level, and states are counted down to −12 eV, or −17 for Y 4d. A shell may have gaps between its marks, so its centre is a mean and needn't be a level. Weight in a distant band can pull a mark far out, and the centre too.", "Densities of states are of both spins, and are converged to about 5%, except beside narrow peaks and in dips. Those at the Fermi level are averaged over about 0.1 eV, so beside a steep edge they take in its tail.", "The rest of the states lies in shells that aren't named, such as most elements' outer s, or in no orbital, as between the atoms. Most metals' empty p shells aren't projected on, so their neighbours' counts and shares take in part of that weight.", "The d shell of Y is wide enough to take in part of the neighbours' states, so its weight in the filled states and at the Fermi level can be too high.", "The remaining notes are on the crystal's structure and ground state.", "r²SCAN puts the magnetic metals Cr, Fe and Co too low in energy beside many of their compounds, so one that has been made can seem unstable, most of all where that element is among its competing phases.", "r²SCAN can give a metal moments that are too large, or that the real one lacks, and can choose the wrong order."], "caution": "The crystal's structure or ground state is in some doubt; see the notes after the results.", "structure": {"cell": {"a": 7.406, "c": 14.769}, "sites": [["Y", "4c", 0, 0, 0], ["Y", "16l", 0.1737, 0.6737, 0.1404], ["Fe", "8h", 0.3907, 0.8907, 0], ["Ag", "4a", 0, 0, 0.25]], "relaxed_in": "r²SCAN", "starting_structure": "a calculated one from the Alexandria database"}, "values": {"filled_shells": {"Y 4d": {"electrons_per_atom": 2.1, "centre_eV": -1.42, "lower_mark_eV": -3.5, "upper_mark_eV": -0.2}, "Fe 3d": {"electrons_per_atom": 6.8, "centre_eV": -2.3, "lower_mark_eV": -3.5, "upper_mark_eV": -0.7}, "Ag 4d": {"electrons_per_atom": 9.7, "centre_eV": -5.17, "lower_mark_eV": -5.3, "upper_mark_eV": -5.1}}, "states_at_the_fermi_level_per_eV_per_atom": 0.73, "mean_states_per_eV_per_atom_in_ranges_from_the_fermi_level": {"−1.5 to 0 eV": 1.01, "−0.3 to 0 eV": 1.0, "0 to 0.3 eV": 0.88, "0 to 1.5 eV": 1.23}, "shares_at_the_fermi_level_percent": {"Y 4d": 66, "Fe 3d": 15, "Ag 4d": 1, "the rest": 18}, "states_at_the_fermi_level_per_eV_per_atom_of_its_element": {"Y 4d": 0.77, "Fe 3d": 0.44, "Ag 4d": 0.038}}, "ground_state": {"method": "r²SCAN", "program": "our DFT code", "energy_above_hull_meV_per_atom": 77, "magnetic_order": "antiferromagnetic", "kind_of_order_is_decided_in_this_method": false}, "notes_on_the_results": {"notes": ["Within 1.5 eV of the Fermi level the density of states, per eV and atom and averaged over about 0.1 eV, is highest (1.56) at −0.90 eV. It stays above half of that from −1.53 to −0.58 eV, which reaches beyond those 1.5 eV. Within 1.5 eV of the Fermi level it is lowest (0.73) at the Fermi level.", "The remaining notes are on the crystal's structure and ground state.", "The magnetic order is undecided, since the lowest states are too close to rank with confidence.", "In its magnetic order, a distortion strains the crystal by up to 2.1% and shifts atoms by up to 0.02 Å, which is averaged out in the structure that is given."]}, "run_times": {"this_property": ["Our DFT code, r²SCAN single point with density of states (32 atoms, 100 k-points, 384-point k-mesh for the density of states, spin-polarised): 3.9 min on 16 vCPUs (AMD EPYC)."]}}